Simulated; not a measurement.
{"formula": "Sc4GeC2S", "space_group": "P-6m2", "property": "plasma frequency and Fermi velocity", "method": {"name": "r²SCAN", "program": "The DFT code and BoltzTraP2 26.3.1", "known_error": "In our tests on 28 metals, its plasma frequencies missed the measured ones by 13% in the median and were mostly too high, most of all in the magnets Fe and FeSn, at 1.7 and 2.6 times the measured."}, "notes": ["BoltzTraP2 interpolated the bands from 300 irreducible k-points. The sums over the Fermi surface are at 300 K, without spin–orbit coupling. The plasma frequency is Drude's, unscreened. All electrons are taken to have one mean free path λ, which isn't calculated. Correlations that make electrons heavier are left out."], "caution": "Some of these results are doubtful; see the notes after them.", "values": {"plasma_frequency_eV": 3.47, "rms_fermi_velocity_1e5_m_per_s": 9.34, "resistivity_times_mean_free_path_1e-16_ohm_m2": 38.7, "lowest_plasma_frequency_eV": 0.09, "highest_plasma_frequency_eV": 4.24, "resistivity_times_mean_free_path_along_best_axis_1e-16_ohm_m2": 25.8, "resistivity_times_mean_free_path_along_worst_axis_1e-16_ohm_m2": null}, "structure": {"cell": {"a": 3.387, "c": 12.944}, "sites": [["Sc", "2g", 0, 0, 0.363], ["Sc", "2h", "1/3", "2/3", 0.1736], ["Ge", "1a", 0, 0, 0], ["C", "2i", "2/3", "1/3", 0.2674], ["S", "1d", "1/3", "2/3", 0.5]], "relaxed_in": "r²SCAN", "starting_structure": "a calculated one from the Open Quantum Materials Database"}, "ground_state": {"method": "r²SCAN", "program": "dft", "energy_above_hull_meV_per_atom": 27, "magnetic_order": "none"}, "notes_on_the_results": {"notes": ["The plasma frequency is 4.24 eV in the ab plane and 0.09 along c, with a root mean square of 3.47. On their own k-mesh, these sums have 0.085 states per eV and atom at the Fermi level.", "The resistivity times λ is 25.8 × 10⁻¹⁶ Ω m² in the ab plane and 35000 along c, with a harmonic mean of 38.7. A product of over 999 isn't given as a value, since it is only rough, and the k-mesh's noise can make it far too low.", "A plasma frequency under 0.2 eV may be mostly the k-mesh's noise."]}, "run_times": {"this_property": ["r²SCAN single point with band energies, 2 runs (8 atoms, 432 k-points): 18 s (bands at 72 k-points) and 22 s (bands at 120 k-points) on 4 vCPUs (AMD EPYC).", "r²SCAN single point with band energies, 3 runs (8 atoms, 432 k-points): from 11 s to 12 s (both of those: bands at 320 k-points) on 16 vCPUs (AMD EPYC), summing to 34 s.", "BoltzTraP2, band interpolation and Boltzmann transport, 3 runs (8 atoms, 5 bands): from 9 s (72 irreducible k-points) to 9 s (300 irreducible k-points) on 4 vCPUs (AMD EPYC), summing to 27 s.", "Together these used 14 vCPU-minutes."]}}